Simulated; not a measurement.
{"formula": "BaCr2P2", "space_group": "I4/mmm", "property": "optical response and colour of a metal", "method": {"name": "r²SCAN", "program": "dft", "known_error": "In our tests on 21 metals, its reflectance near 633 nm missed the measured one by 4 percentage points in the median, but by 19 to 28 in copper, TiN and AuAl₂, and in an earlier test by 38 in VN."}, "notes": ["The spectrum is that of independent particles, without local fields or spin–orbit coupling. The free electrons' damping isn't calculated, but taken as 0.1 eV. The transitions between bands are smeared by 0.1 eV, and their lifetimes, which would smooth peaks and dips, are left out.", "A reflectance is a flat surface's at normal incidence, and the colour is that of its mirror reflection in daylight. They and ε are means over polarisations. The film is free-standing and has that mean ε, and the sunlight is AM1.5G. The sphere is far smaller than the wavelength, and a value for a range is a mean over photon energy. The dip is the lowest clear local minimum from 390 to 750 nm, and its place is only rough.", "These are the figures of the magnetic order that is given, and can change much with that order. The plasma energy and colour can be far off if the moments are false.", "The lowest plasmon is taken as the first energy at which ε₁ rises through zero with an ε₂ under 2, or under 5 if that zero is sharp. The strongest peak of energy loss can lie far higher. Over 8 eV ε₁ often grazes zero, so the plasmon can be many eV wide, and another zero could have counted. Its energy hasn't been tested against measurement.", "The remaining notes are on the crystal's structure and ground state.", "r²SCAN can give a metal moments that are too large, or that the real one lacks, and can choose the wrong order.", "r²SCAN's large moments on Cr made several metals' volumes over 5% too large in our tests."], "structure": {"cell": {"a": 4.024, "c": 12.7}, "sites": [["Ba", "2a", 0, 0, 0], ["Cr", "4d", 0, 0.5, 0.25], ["P", "4e", 0, 0, 0.3529]], "relaxed_in": "r²SCAN", "starting_structure": "a calculated one, made by putting other elements into a structure from the Materials Project or the Crystallography Open Database and relaxing it with the learned potential PET-OMat"}, "values": {"unscreened_plasma_energy_of_free_electrons_eV": 3.11, "least_unscreened_plasma_energy_over_polarisations_eV": 1.64, "polarisation_of_plasmon_and_onset": "across c", "lowest_plasmon_eV": 12.64, "interband_onset_eV": null, "reflectance_percent": {"450 nm": 31, "550 nm": 34, "633 nm": 31, "650 nm": 31}, "permittivity_at_633_nm": {"ε1": 5.0, "ε2": 7.2}, "dip_in_reflectance": {"wavelength_nm": 740, "reflectance_percent": 28}, "interband_ε2": {"0.5 eV": 26, "0.75 eV": 27, "1 eV": 10, "1.25 eV": 7.3, "1.5 eV": 6.5, "2 eV": 7.0, "3 eV": 7.9, "5 eV": 7.3}, "colour_CIELAB": {"L*": 64, "a*": -3, "b*": 2, "C*": 4}, "sunlight_absorbed_by_an_opaque_piece_percent": 60, "daylight_through_a_10_nm_film_percent": 45, "width_of_hyperbolic_range_eV": 0.0, "absorption_of_a_small_sphere_in_water_um2_per_um3": {"400 to 700 nm": 16, "700 to 1350 nm": 13}, "mean_interband_ε2_from_800_to_2500_nm": 16}, "ground_state": {"method": "r²SCAN", "program": "dft", "energy_above_hull_meV_per_atom": 0, "magnetic_order": "antiferromagnetic"}, "notes_on_the_results": {"notes": ["The DFT code found the electrons' ground state again for the spectrum, with its own PAW datasets, at the structure that an earlier build had relaxed. The spectrum's ε₁ includes, at each photon energy, the part from the empty bands above those that are summed, and from the atoms' cores where their datasets allow that.", "The free electrons' plasma energy is 3.11 eV (3.6 across c and 1.6 along c). The plasmon is given for light polarised across c, where the crystal conducts best. That polarisation's ε₁ first rises through zero at 1.25 eV, but with an ε₂ of 7.6 that is too damped to count as a plasmon. The lowest zero that is sharp, or has little loss, is the plasmon at 12.64 eV.", "Up to 8 eV, the mean ε₂ of the transitions between bands has local peaks of 35 at 0.6 eV, 8.7 at 2.3 eV and 7.7 at 6.2 eV. For light polarised across c, the ε₂ of the transitions between bands is already over 1 at 0.3 eV, the lowest energy that is looked at, so no onset is given. A clear window, in which it stays under 1 just above the plasmon, is looked for only where the plasmon lies under 5 eV.", "At 633 nm, depending on the polarisation, it reflects 34% across c and 26% along c, a contrast of 8 points.", "Between 0.5 and 5 eV, a small sphere of it in water absorbs with its most prominent peak at 1.17 eV, where its cross-section for each volume is 15 μm² per μm³ and ε is −1.7 + 7.3i for the polarisation that absorbs most. By 5 eV that cross-section has risen further, to 44. The sphere's plasmon needs ε₁ near −3.5 and a small ε₂.", "From 6.61 eV to 7.25 eV, ε₁ is negative for one polarisation and positive for another, and that is the widest of several such stretches. But to count as hyperbolic it has to be larger in size than ε₂ in both, and no such range is 0.05 eV wide. Within that stretch it comes nearest at 6.76 eV, where ε is 0.71 + 4.2i across c and −0.86 + 5.4i along c.", "ε₁ only grazes zero at the plasmon of 12.64 eV, so a small change in ε₁ would remove that crossing. At energies just above the plasmon it stays under 0.05, and it turns negative again at 12.97 eV. Its widest positive stretch after that is from 16.82 eV to 18.98 eV."]}, "run_times": {"this_property": ["r²SCAN single point with independent-particle optics (10 atoms, 432 k-points, 91 empty bands, k·p interpolation between the k-points, spin-polarised): 25 s on 16 vCPUs (Intel Xeon)."]}}